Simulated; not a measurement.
{"formula": "La3MnInS7", "space_group": "P6_3", "property": "magnetocrystalline anisotropy and orbital moments", "method": {"name": "r²SCAN with spin–orbit coupling, in the projected form, by second variation, without the spins' canting", "program": "dft", "known_error": "On insulators with first-row d³ or high-spin d⁵ ions in our tests, it missed the measured anisotropy by up to 0.35 meV per magnetic atom. On eight of those in the DFT code, second variation missed by up to 0.13 meV, which was half of that crystal's measured value, and gave the wrong sign for one with a tiny anisotropy. r²SCAN has no unique form for spins that can tilt. On 60 random magnets with small cells, in the DFT code but with older PAW data and coarser k-meshes, the spin–orbit part in its multicollinear form, which we trust less, differed from the projected form's by a median of 21%, and had the other sign for 6."}, "notes": ["These values belong to the calculated collinear order, which may well not be the real one, and another order would have others.", "The anisotropy is for 0 K, and includes the dipolar energy. We haven't tested the orbital moments against measurements.", "The remaining notes are on the crystal's structure and ground state.", "r²SCAN can choose the wrong magnetic order, or give one to a crystal that really has none."], "caution": "Some of these results are doubtful; see the notes after them.", "structure": {"cell": {"a": 10.237, "c": 6.33}, "sites": [["La", "6c", 0.1473, 0.375, 0], ["Mn", "2a", 0, 0, 0.3006], ["In", "2b", "1/3", "2/3", 0.4268], ["S", "2b", "1/3", "2/3", 0.8064], ["S", "6c", 0.0846, 0.5711, 0.2591], ["S", "6c", 0.095, 0.2321, 0.5672]], "relaxed_in": "r²SCAN", "starting_structure": "a guess, made by putting other elements into another crystal's structure, and relaxing or resizing it with learned potentials"}, "values": {"anisotropy_constant_MJ_per_m3": -0.058, "anisotropy_energy_meV_per_magnetic_atom": -0.1, "easy_plane_at_right_angles_to": "c", "direction_is_clear_of_the_known_error": false, "orbital_moments_μB": {"spins along c": {"Mn": 0.007}, "spins along a": {"Mn": 0.007}}}, "ground_state": {"method": "r²SCAN", "program": "dft", "energy_above_hull_meV_per_atom": 0, "magnetic_order": "antiferromagnetic"}, "notes_on_the_results": {"notes": ["In the calculated order, spins are opposed in all of the Mn–Mn pairs at 3.17 Å. The real crystal's pattern can be another.", "Spin–orbit coupling is added to the collinear state by second variation. In r²SCAN the spin moments within atomic spheres are Mn ±4.26 μB. Without spin–orbit coupling, and on a rough k-mesh, the gap is about 2.1 eV.", "The spins come out lying in the plane at right angles to c. Along c they cost 0.104 meV per magnetic atom more, so K = −0.058 MJ/m³, to within about 0.001 from the k-points and their smearing. In our tests on insulators semilocal functionals have missed by as much as this K, so which direction is easiest is in some doubt.", "In meV per magnetic atom, the energy along a less that along c is made of −0.015 from spin–orbit coupling in second variation and −0.089 from the dipolar fields between the atoms (without a sample's shape). Half the change in each element's spin–orbit energy is La +0.001, Mn −0.012, In +0.000, S −0.003. That splits what two elements cause together equally between them, and would add up to the first part if second order were exact.", "Orbital moments are means over a site's atoms, projected on orthogonalised (Löwdin) atomic orbitals, in second variation, and positive where parallel to the atom's spin.", "The dipolar part is summed over the spin density of the run without spin–orbit coupling. It leaves out each atom's field on itself, taking an atom to be all the points that lie nearest to it. With touching spheres as the atoms, it would be −0.091 meV per magnetic atom, in place of −0.089.", "In its projected form, r²SCAN sees the spin density only along the direction that is being tested, so a tilt of the spins away from that direction has no exchange field. Symmetry lets the spins cant when they lie along some of these directions. The projected form leaves out the energy of that canting, which can exceed the whole anisotropy, and reverse its sign. Second variation in the multicollinear form, which includes canting but can also give an ion a false anisotropy, above all one of spin ½, would make the whole energy along a less that along c −0.103 meV per magnetic atom, in place of −0.104.", "The finest k-mesh has 288 points, with a smearing of 0.05 eV. The directions are compared by their free energies at that smearing. The PAW data and the cutoff, of 528 eV, are the defaults of the DFT code.", "The remaining notes are on the crystal's structure and ground state.", "Without a U, the gap in r²SCAN of a compound with moments on an open d shell can be several times too narrow."]}, "run_times": {"this_property": ["r²SCAN single point (24 atoms, 36 k-points, spin-polarised): 30 s on 8 vCPUs (Intel Xeon).", "NumPy and SciPy, dipolar sum over the spin density: 18 s on 8 vCPUs (Intel Xeon).", "r²SCAN single point with force-theorem magnetic anisotropy, continued from the converged state, 2 runs (24 atoms, 36 k-points, 288-point k-mesh for the non-self-consistent bands, spin-polarised): 4.9 to 5.5 min each on 8 vCPUs (Intel Xeon).", "Together these used 90 vCPU-minutes."]}}